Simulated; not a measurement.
{"material": "amorphous SiO₂/largely crystalline HfO₂ with an oxide layer of 75% Tm and 25% In", "family": "dipole layers between amorphous silica and largely crystalline hafnia", "design": {"dopant": "Tm", "codopant": "In", "share": 25}, "added_cations_1e14_per_cm2": {"In": 1.81, "Tm": 5.44}, "method": "Learned potentials made this structure. NEP89 quenched the two films, and PET-MAD relaxed them, and then, with every mass set to 25 u, melted the middle of the stack at 5000 K, held it at 3200 K for 4.5 ps, cooled it to 1400 K in 9 ps and then to 100 K, and relaxed it. r²SCAN in our DFT code at 500 eV (PAW, Γ point, dipole correction) then relaxed it for up to 12 steps, towards 0.12 eV/Å. Atoms tagged 0 stayed where the potentials put them, and those tagged 2 moved as one body. The undoped stacks' and crystalline oxides' values were calculated beforehand in our DFT code, with the same PAW files. A threshold shift is the vacuum step of a blank, which is the same stack with a layer of HfO₂, less this stack's. The learned potential is poor for open 4f shells, so it melted Lu in place of Tm, and only the DFT relaxation tells the two apart. There Tm is trivalent, with its 4f electrons held in the core, so their levels are left out of the gap.", "check_against_measurements": "This method missed its check: for six elements, differences between mean shifts were 0.32 V off, where 0.25 was allowed and predicting no change gives 0.44. That supports a large change's direction, and not its size. The other quantities are unchecked. No measured shift was compared for In. No measured shift was compared for Tm.", "limits": "There is no silicon channel, gate metal or fixed charge, and the layer was put at the interface by hand. The potentials have no explicit long-range electrostatics. PET-MAD's energies favour large dipoles more than r²SCAN's do, so it probably exaggerates differences between layers. The slab's free faces can set its gap. The melt's height is fixed by an assumed volume for each oxide, which the added thickness mostly repeats.", "note": "This is one small glass. Its step scatters from glass to glass by 0.6 to 1.2 V, depending on the layer, so only the mean of many is a prediction. A state's shares are as our DFT code divides it among the atoms, and another division would give other shares.", "caution": "Some of these results are doubtful; see the notes after them.", "zero_of_the_shifts": "The blank only adds HfO₂ to HfO₂, which should shift nothing, yet its vacuum step lies 0.26 ± 0.05 V from that of the stack with no layer, for an unknown cause. So the zero of these shifts is unsure by about that much, and those from the blank were mostly more negative than the measured ones. This layer's mean shift is negative from the blank and positive from the stack with no layer, so the calculation doesn't show which way it moves a threshold.", "threshold_shift_of_all_cells_V": {"mean": -0.171, "standard_error": 0.075, "cells": 128, "mean_from_the_stack_with_no_layer": 0.094}, "r2SCAN": {"vacuum_step_hafnia_less_silica_eV": 0.003, "slab_gap_eV": 3.466, "highest_filled_state_shares": {"O": 0.95, "Si": 0.0, "Hf": 0.05, "Tm": 0.0, "In": 0.0}, "lowest_empty_state_shares": {"O": 0.59, "Si": 0.35, "Hf": 0.0, "Tm": 0.05, "In": 0.01}, "threshold_shift_V": -1.355, "largest_force_left_eV_per_angstrom": 0.272, "dopants": {"In": {"effective_coordination_number": 4.65, "oxygen_bond_angstrom": 2.117, "share_of_its_oxygens_on_Si": 0.36, "share_of_its_oxygens_on_Hf": 0.73}, "Tm": {"effective_coordination_number": 4.95, "oxygen_bond_angstrom": 2.178, "share_of_its_oxygens_on_Si": 0.57, "share_of_its_oxygens_on_Hf": 0.48}}, "Si_O_Si_bridges": 39, "oxygens_on_one_Si": 17, "O_O_bonds": 0}, "structure_from_the_learned_potentials": {"cell_angstrom": [10.5, 10.5, 29.0], "elements": "O O O O Si O O Si O Si O Si O O O O O Si Si O O Si Si Si O Si O O O Si O O O Si Si O O O Si O Si O O Si O Si O O Si O O O O O Si O O O O O O Si O Si Si O O O Si O O Si O O Hf O O O O O Hf O Hf Hf O O O Hf Hf O Hf Hf O O Hf Hf O O O O O O O O O Hf O O Hf Hf O O O O O O O Hf O O O Hf Hf Hf O Hf Hf O O O Hf O O O Hf O O O Hf O Hf O Hf O O O O Tm O O Tm Tm In O O O In Tm O O O O Tm Tm", "tags": "11101010110011101010101001111111010100000111000000000001100111001111000111221212221211212222211111112212122121221211212111211122221221122111212211111111111111111111", "positions_angstrom": [[3.491, 5.448, 11.728], [7.74, 8.181, 9.772], [9.938, 2.26, 12.094], [5.884, 2.443, 5.558], [0.719, 2.951, 11.311], [0.564, 1.267, 5.473], [7.587, 1.846, 12.666], [8.22, 1.629, 8.358], [8.972, 5.959, 9.31], [4.219, 5.124, 10.376], [4.979, 0.571, 7.323], [3.121, 4.092, 7.74], [7.593, 9.263, 12.69], [0.285, 8.54, 10.036], [2.264, 9.332, 15.371], [8.508, 2.124, 5.318], [5.127, 3.175, 14.034], [9.2, 8.319, 5.935], [1.47, 8.36, 9.053], [8.0, 7.351, 5.329], [5.698, 1.085, 9.804], [5.835, 0.018, 8.576], [7.157, 3.62, 16.886], [1.862, 1.843, 8.835], [3.276, 1.653, 5.689], [4.438, 7.726, 9.124], [8.451, 1.692, 9.959], [3.191, 4.965, 9.098], [6.762, 5.244, 13.335], [8.375, 5.523, 13.517], [0.176, 4.431, 10.772], [8.938, 6.132, 11.939], [7.012, 6.582, 7.606], [9.193, 5.097, 10.66], [3.934, 6.487, 6.227], [2.932, 8.218, 9.666], [9.583, 1.3, 7.554], [5.411, 6.386, 5.533], [4.66, 1.943, 6.507], [0.157, 7.94, 5.286], [6.974, 6.236, 6.005], [1.513, 7.053, 14.113], [3.242, 1.809, 9.66], [5.68, 4.618, 14.383], [1.915, 0.639, 7.743], [9.534, 1.0, 5.951], [1.792, 3.168, 7.872], [2.84, 7.321, 5.368], [8.152, 7.243, 8.566], [7.395, 0.229, 8.17], [2.162, 9.77, 5.482], [4.149, 7.168, 7.669], [7.429, 4.682, 5.686], [3.195, 5.057, 6.452], [1.643, 8.293, 5.865], [4.543, 1.588, 11.976], [5.054, 6.524, 10.002], [9.048, 9.944, 5.684], [7.467, 2.858, 7.6], [8.118, 3.938, 10.984], [5.029, 3.694, 10.39], [8.43, 2.4, 11.42], [4.41, 3.12, 7.597], [1.981, 0.748, 6.098], [4.61, 2.106, 10.479], [0.763, 1.958, 9.992], [5.327, 9.064, 9.031], [1.97, 3.071, 12.266], [7.337, 3.072, 5.992], [9.196, 7.953, 7.538], [1.437, 8.235, 7.462], [1.594, 7.834, 15.497], [8.308, 4.375, 17.671], [2.279, 3.793, 14.836], [2.232, 0.728, 23.286], [0.48, 7.126, 23.711], [3.396, 4.229, 17.46], [2.236, 9.974, 21.702], [7.409, 0.744, 18.987], [5.733, 9.982, 21.699], [9.232, 0.729, 23.284], [5.733, 7.455, 21.9], [9.17, 10.474, 19.705], [5.732, 0.732, 23.283], [4.141, 0.108, 13.947], [0.409, 8.907, 20.005], [5.732, 2.205, 21.893], [4.168, 2.173, 18.038], [7.484, 8.568, 22.182], [7.483, 4.686, 23.656], [5.732, 5.981, 23.287], [0.484, 3.314, 22.184], [3.984, 4.685, 23.659], [0.405, 3.798, 20.155], [6.003, 4.635, 19.606], [2.008, 0.233, 19.698], [1.832, 9.687, 18.032], [4.124, 8.809, 20.029], [5.962, 3.226, 17.951], [6.448, 4.652, 15.84], [0.483, 4.684, 23.656], [9.233, 7.45, 21.89], [9.692, 6.692, 18.707], [7.486, 7.128, 23.709], [7.414, 8.9, 19.995], [7.484, 3.318, 22.182], [2.233, 7.447, 21.896], [7.671, 2.254, 16.153], [3.982, 8.566, 22.186], [4.262, 6.252, 16.705], [7.483, 9.936, 23.657], [0.481, 9.934, 23.653], [7.461, 8.695, 16.948], [2.233, 2.197, 21.895], [0.265, 1.069, 19.951], [4.043, 0.966, 19.698], [3.981, 7.127, 23.714], [4.278, 10.004, 15.816], [9.234, 2.2, 21.895], [7.59, 3.483, 20.099], [0.208, 8.177, 16.328], [9.238, 4.764, 19.432], [3.982, 3.318, 22.184], [1.645, 3.216, 16.611], [5.575, 6.138, 18.222], [0.925, 7.687, 18.408], [2.232, 5.978, 23.288], [5.732, 4.733, 21.701], [3.982, 1.877, 23.71], [3.984, 9.935, 23.66], [2.149, 4.449, 19.37], [7.482, 1.879, 23.708], [9.23, 9.978, 21.699], [4.418, 5.643, 14.705], [5.538, 10.049, 19.624], [9.234, 4.727, 21.698], [0.483, 1.875, 23.714], [9.021, 0.065, 15.159], [7.515, 0.269, 16.975], [7.535, 5.947, 19.92], [9.232, 5.98, 23.282], [9.425, 10.295, 17.752], [0.484, 8.563, 22.182], [2.235, 4.726, 21.703], [9.148, 4.194, 13.956], [2.152, 2.151, 18.438], [4.716, 8.087, 16.19], [6.079, 0.366, 13.061], [6.351, 10.296, 15.16], [5.34, 0.26, 17.562], [8.896, 8.296, 11.409], [2.503, 5.348, 13.502], [9.123, 2.166, 14.484], [2.106, 6.39, 19.277], [4.084, 3.704, 19.945], [8.647, 6.859, 14.323], [7.609, 7.38, 18.497], [0.51, 10.396, 16.354], [0.35, 1.961, 15.687], [2.334, 6.936, 16.684], [3.411, 1.546, 16.201], [0.701, 4.445, 17.784], [3.35, 2.12, 13.8], [7.948, 8.728, 14.817]]}, "structure_after_r2SCAN": {"cell_angstrom": [10.5, 10.5, 29.0], "elements": "O O O O Si O O Si O Si O Si O O O O O Si Si O O Si Si Si O Si O O O Si O O O Si Si O O O Si O Si O O Si O Si O O Si O O O O O Si O O O O O O Si O Si Si O O O Si O O Si O O Hf O O O O O Hf O Hf Hf O O O Hf Hf O Hf Hf O O Hf Hf O O O O O O O O O Hf O O Hf Hf O O O O O O O Hf O O O Hf Hf Hf O Hf Hf O O O Hf O O O Hf O O O Hf O Hf O Hf O O O O Tm O O Tm Tm In O O O In Tm O O O O Tm Tm", "tags": "11101010110011101010101001111111010100000111000000000001100111001111000111221212221211212222211111112212122121221211212111211122221221122111212211111111111111111111", "positions_angstrom": [[3.444, 5.374, 11.704], [7.768, 8.125, 9.818], [9.825, 2.429, 12.042], [5.884, 2.443, 5.558], [0.659, 2.934, 11.212], [0.564, 1.267, 5.473], [7.459, 2.22, 12.628], [8.22, 1.629, 8.358], [9.051, 5.939, 9.096], [4.187, 5.157, 10.327], [4.979, 0.571, 7.323], [3.121, 4.092, 7.74], [7.709, 9.685, 12.643], [0.286, 8.64, 10.016], [2.137, 10.065, 15.173], [8.508, 2.124, 5.318], [5.082, 3.98, 13.936], [9.2, 8.319, 5.935], [1.467, 8.435, 9.043], [8.0, 7.351, 5.329], [5.655, 1.074, 9.809], [5.835, 0.018, 8.576], [7.182, 4.243, 16.746], [1.862, 1.843, 8.835], [3.276, 1.653, 5.689], [4.419, 7.756, 9.114], [8.387, 1.731, 9.958], [3.14, 5.01, 9.068], [6.783, 5.962, 13.191], [8.428, 6.011, 13.256], [0.19, 4.402, 10.588], [9.043, 6.236, 11.673], [7.012, 6.582, 7.606], [9.247, 5.142, 10.469], [3.934, 6.487, 6.227], [2.93, 8.28, 9.65], [9.583, 1.3, 7.554], [5.411, 6.386, 5.533], [4.66, 1.943, 6.507], [0.157, 7.94, 5.286], [6.974, 6.236, 6.005], [1.493, 7.85, 13.736], [3.235, 1.85, 9.662], [5.744, 5.358, 14.314], [1.915, 0.639, 7.743], [9.534, 1.0, 5.951], [1.792, 3.168, 7.872], [2.84, 7.321, 5.368], [8.152, 7.243, 8.566], [7.395, 0.229, 8.17], [2.162, 9.77, 5.482], [4.149, 7.168, 7.669], [7.429, 4.682, 5.686], [3.195, 5.057, 6.452], [1.643, 8.293, 5.865], [4.664, 2.0, 11.945], [4.998, 6.577, 10.034], [9.048, 9.944, 5.684], [7.467, 2.858, 7.6], [8.081, 4.076, 10.791], [5.077, 3.798, 10.165], [8.331, 2.579, 11.344], [4.41, 3.12, 7.597], [1.981, 0.748, 6.098], [4.636, 2.231, 10.391], [0.698, 1.889, 9.925], [5.348, 9.059, 9.005], [1.906, 2.886, 12.131], [7.337, 3.072, 5.992], [9.196, 7.953, 7.538], [1.437, 8.235, 7.462], [1.43, 8.587, 15.152], [8.375, 4.932, 17.527], [2.217, 4.53, 14.553], [2.175, 1.496, 23.1], [0.422, 7.894, 23.525], [3.363, 4.942, 17.226], [2.178, 10.743, 21.516], [7.381, 1.447, 18.786], [5.676, 10.75, 21.513], [9.174, 1.497, 23.098], [5.675, 8.223, 21.714], [9.13, 11.185, 19.505], [5.675, 1.5, 23.097], [4.111, 0.64, 13.856], [0.414, 9.584, 19.814], [5.675, 2.973, 21.707], [4.12, 2.904, 17.83], [7.426, 9.337, 21.996], [7.426, 5.454, 23.47], [5.675, 6.749, 23.101], [0.426, 4.082, 21.998], [3.926, 5.454, 23.473], [0.358, 4.538, 19.959], [5.926, 5.347, 19.436], [1.984, 0.897, 19.496], [1.779, 10.342, 17.815], [4.029, 9.602, 19.839], [5.922, 3.949, 17.765], [6.636, 5.327, 15.676], [0.425, 5.452, 23.47], [9.176, 8.218, 21.704], [9.675, 7.392, 18.5], [7.428, 7.897, 23.523], [7.352, 9.632, 19.821], [7.426, 4.086, 21.996], [2.175, 8.215, 21.71], [7.608, 2.85, 16.015], [3.924, 9.335, 22.0], [4.058, 6.985, 16.705], [7.425, 10.704, 23.471], [0.424, 10.702, 23.467], [7.432, 9.263, 16.752], [2.175, 2.965, 21.709], [0.245, 1.755, 19.706], [3.984, 1.714, 19.494], [3.923, 7.895, 23.528], [4.186, 10.687, 15.731], [9.176, 2.968, 21.709], [7.525, 4.209, 19.922], [-0.043, 8.932, 15.829], [9.174, 5.475, 19.274], [3.924, 4.086, 21.998], [1.597, 3.95, 16.362], [5.476, 6.828, 18.092], [0.892, 8.358, 18.188], [2.175, 6.746, 23.102], [5.674, 5.501, 21.515], [3.924, 2.645, 23.524], [3.926, 10.704, 23.474], [2.086, 5.139, 19.155], [7.424, 2.647, 23.522], [9.173, 10.746, 21.513], [4.542, 6.462, 14.714], [5.481, 10.804, 19.451], [9.176, 5.495, 21.512], [0.425, 2.644, 23.528], [8.984, 0.727, 15.034], [7.45, 0.88, 16.772], [7.487, 6.65, 19.736], [9.175, 6.748, 23.096], [9.365, 10.858, 17.578], [0.426, 9.332, 21.996], [2.177, 5.494, 21.517], [9.07, 4.713, 13.886], [2.108, 2.911, 18.221], [4.477, 8.832, 16.308], [6.072, 0.619, 12.957], [6.334, 10.786, 15.057], [5.306, 1.013, 17.39], [8.962, 8.478, 11.479], [2.732, 6.166, 13.471], [9.033, 2.715, 14.328], [2.212, 7.116, 18.922], [4.016, 4.432, 19.739], [8.882, 7.482, 13.704], [7.566, 8.098, 18.364], [0.462, 11.131, 16.188], [0.297, 2.658, 15.514], [2.07, 7.626, 16.34], [3.343, 2.242, 16.008], [0.716, 5.192, 17.556], [3.411, 2.723, 13.634], [8.268, 9.22, 14.771]]}, "notes_on_the_results": {"known_limit": "Where our DFT code holds a lanthanide's 4f shell in the core, it uses pslibrary's PAW files with an added f projector. That projector was set by agreement with VASP, so a repeat in VASP isn't wholly independent. "}, "run_times": ["melt and quench of 2 cells with the learned potential PET-MAD, 64 runs (164 atoms): 2,062 to 6,628 s each on 4 vCPUs (AMD EPYC, Intel Xeon).", "r²SCAN relaxation in our DFT code, 128 runs (164 atoms): 166 to 1,168 s each on 16 vCPUs (AMD EPYC, Intel Xeon).", "HSE06 single point in our DFT code, 4 runs (164 atoms): 522 to 1,091 s each on 16 vCPUs (AMD EPYC, Intel Xeon)."]}